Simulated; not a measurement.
{"formula": "AcCuCl4", "space_group": "I4_1/a", "property": "orbital make-up of the electronic states", "method": {"name": "r²SCAN+rVV10, with Löwdin's projections of the states", "program": "our DFT code", "known_error": "In our tests on 61 crystals, our DFT code and VASP agreed within 0.05 eV on a centre and 1 point on a share nine times in ten, but another choice of orbitals often changes a share by 10 to 60% of itself, and typically moves a centre by 0.1 eV, or by 0.3 for an early metal's d and 0.7 for a metal's p."}, "notes": ["Our DFT code projects the states on free atoms' orbitals, made orthogonal by Löwdin's method, and our own script averages over energy, so counts and shares are approximate.", "A shell's centre is the mean energy of the middle 80% of its filled states, over all its element's atoms, and its marks are the means around their 10% and 90% points. Its count includes its share of the bonds, so a formally empty shell has one too.", "Energies are from the valence-band top, and states are counted down to −12 eV, or −17 for Ac 6d and Cl 3p. A shell may have gaps between its marks, so its centre is a mean and needn't be a level. Weight in a distant band can pull a mark far out, and the centre too.", "The shares of the highest filled and the lowest empty state are means over any states that are degenerate with them. Those within 0.3 eV can differ, since a flatter band nearby can outweigh that state.", "The rest of the states lies in shells that aren't named, such as most elements' outer s, or in no orbital, as between the atoms. Most metals' empty p shells aren't projected on, so their neighbours' counts and shares take in part of that weight.", "The d shell of Ac is wide enough to take in part of the neighbours' states, so its weight in the filled states can be too high.", "The f shell of Ac is empty in the free atom, so its count is mixed in from other states, and its weight in the filled states depends much on the projection.", "r²SCAN puts the empty f levels of Ac too low, so their share of the lowest empty states can be too high.", "The values leave out spin–orbit coupling.", "The remaining notes are on the crystal's structure and ground state.", "r²SCAN binds monovalent Cu in halides too weakly against divalent Cu and the metal, by 0.3 to 0.5 eV for each Cu atom in our tests against measurement. So it makes the real CuCl, CuBr and CuI unstable, and halides with less Cu too stable.", "r²SCAN+rVV10 puts Cu's and Ag's filled d levels too high, so such a compound's gap is typically 1 to 2 eV too narrow, and can close."], "values": {"filled_shells": {"Cu 3d": {"electrons_per_atom": 9.8, "centre_eV": -0.47, "lower_mark_eV": -2.4, "upper_mark_eV": -0.1}, "Ac 6d": {"electrons_per_atom": 1.5, "centre_eV": null, "lower_mark_eV": null, "upper_mark_eV": -2.6}, "Ac 5f": {"electrons_per_atom": 0.4, "centre_eV": -3.96, "lower_mark_eV": -5.2, "upper_mark_eV": -1.7}, "Cl 3p": {"electrons_per_atom": 5.4, "centre_eV": -4.09, "lower_mark_eV": -5.4, "upper_mark_eV": -2.7}}, "shares_within_0.3_eV_of_the_valence_band_top_percent": {"Cu 3d": 83, "Cl 3p": 13, "Ac 6d": 1, "Ac 5f": 1, "the rest": 2}, "shares_within_0.3_eV_of_the_conduction_band_bottom_percent": {"Ac 6d": 68, "Cl 3p": 5, "Ac 5f": 4, "Cu 3d": 1, "the rest": 23}, "shares_of_the_highest_filled_state_percent": {"Cu 3d": 79, "Cl 3p": 18, "the rest": 2}, "shares_of_the_lowest_empty_state_percent": {"Ac 6d": 57, "Ac 5f": 5, "Cl 3p": 3, "the rest": 34}}, "structure": {"origin_choice": 2, "cell": {"a": 6.553, "c": 14.098}, "sites": [["Cu", "4a", 0, 0.25, 0.125], ["Ac", "4b", 0, 0.25, 0.625], ["Cl", "16f", 0.1561, 0.0145, 0.7939]], "relaxed_in": "r²SCAN+rVV10", "starting_structure": "a calculated one from the Alexandria database"}, "ground_state": {"method": "r²SCAN+rVV10", "program": "our DFT code", "energy_above_hull_meV_per_atom": 52, "magnetic_order": "none"}, "notes_on_the_results": {"notes": ["Part of Ac 6d lies far down, among the s bands, which pull its lower mark down to −16.3 eV, and can pull its centre too, which comes out at −6.67 eV, so neither is given as a value.", "The remaining notes are on the crystal's structure and ground state.", "The crystal's relaxation began in space group C2/c with 12 atoms in the primitive cell, and ended within 0.03 Å of the higher symmetry of space group I4_1/a."]}, "run_times": {"this_property": ["Our DFT code, r²SCAN+rVV10 single point with density of states (12 atoms, 5×5×5 k-mesh, 10×10×10 k-mesh for the density of states): 73 s on 16 vCPUs (Intel Xeon)."]}}